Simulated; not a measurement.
{"formula": "Zn2Mn(PO4)2", "space_group": "P2_1/c", "property": "magnetic ordering temperature, exchange couplings and magnons", "method": {"name": "r²SCAN+U (U = 1.7 eV on Mn) fit to collinear orders' energies, with a classical Monte Carlo", "program": "The DFT code and UppASD 6.0.2", "known_error": "On oxides and fluorides with a U it was mostly too low, and came within a quarter of the measured ordering temperature for 7 of 9 in our first test but only 1 of 11 in a second, where it gave 0.1 to 2 times the measured one, and it was far too high for a ferromagnetic iodide."}, "notes": ["These values belong to the calculated collinear order, which may well not be the real one, and another order would have others.", "The couplings are from the energies of collinear orders, with the relaxed crystal held. 17 runs were made, in cells of up to 52 atoms. The k-meshes have 16 to 36 points.", "The magnons are from linear spin-wave theory without anisotropy.", "The Curie–Weiss temperature is much rougher than an ordering temperature, and can have the wrong sign where couplings compete.", "A coupling's neighbours are the number of such pairs that an atom of its first site has, on average.", "With the same couplings, quantum spins S would have mean-field and Curie–Weiss temperatures (S + 1)/S times as large as these classical ones.", "With a U the couplings and magnons may still be too strong. Classical spins order too low, which can hide that in the temperature.", "The remaining notes are on the crystal's structure and ground state.", "In our tests on oxides of divalent Mn or Ni, the gap in r²SCAN with a U was mostly too narrow, by up to 1.8 eV.", "r²SCAN+U can choose the wrong magnetic order, or give one to a crystal that really has none."], "values": {"neel_temperature_K": 4.4, "mean_field_temperature_K": 6.3, "curie_weiss_temperature_K": -7.0, "model_keeps_the_order": true, "magnon_bandwidth_meV": 0.69, "fastest_magnon_speed_km_per_s": 0.45, "slowest_magnon_speed_km_per_s": 0.16, "mean_spins_with_what_they_induce_μB": {"Mn": 5.0}, "chief_couplings": [{"pair": "Mn–Mn", "distance_Å": 5.06, "neighbours": 2, "spins": "parallel", "J_meV": -0.04}, {"pair": "Mn–Mn", "distance_Å": 6.14, "neighbours": 4, "spins": "opposed", "J_meV": -0.34}, {"pair": "Mn–Mn", "distance_Å": 6.39, "neighbours": 4, "spins": "opposed", "J_meV": -0.08}, {"pair": "Mn–Mn", "distance_Å": 8.76, "neighbours": 2, "spins": "parallel", "J_meV": 0.0}]}, "structure": {"cell": {"a": 5.058, "b": 8.61, "c": 8.758, "beta": 120.45}, "sites": [["Zn", "4e", 0.0442, 0.134, 0.6208], ["Mn", "2a", 0, 0, 0], ["P", "4e", 0.3342, 0.6949, 0.3011], ["O", "4e", 0.1759, 0.6433, 0.7461], ["O", "4e", 0.1804, 0.5835, 0.1396], ["O", "4e", 0.2886, 0.6365, 0.45], ["O", "4e", 0.3231, 0.2038, 0.1392]], "relaxed_in": "r²SCAN+U (U = 1.7 eV on Mn)", "starting_structure": "a guess, made by putting other elements into another crystal's structure, and relaxing or resizing it with learned potentials"}, "ground_state": {"method": "r²SCAN+U", "program": "dft", "energy_above_hull_meV_per_atom": 0, "magnetic_order": "antiferromagnetic"}, "notes_on_the_results": {"notes": ["They are fitted to E = −Σ J e·e over pairs of unit vectors, so a positive J favours parallel spins. There are 6 couplings, out to 8.8 Å, which take in those of longer bonds. Of the couplings, 2 are too small to tell from none, and taken as none. The fit misses the energies by 0.00 meV per spin, where those energies span 1.7 meV per spin.", "All of one atom's couplings add up to: Mn +1.63 meV. In such a sum each counts as positive where it favours this order. In the model, parallel spins lie 1.7 meV per spin above this order, with the structure held.", "In the model this order is stable against every small turn, so no spiral, canting or other order lies lower."]}, "run_times": {"this_property": ["r²SCAN+U single point, 17 runs (spin-polarised): from 11 s (26 atoms, 36 k-points) to 30 s (52 atoms, 16 k-points) on 16 vCPUs (AMD EPYC), summing to 5.6 min.", "UppASD, classical Heisenberg Monte Carlo temperature scan with the model's ground state and spin waves (2 spins and 12 couplings per cell, supercells of some thousands of spins): 16 s on 16 vCPUs (Intel Xeon).", "Together these used 93 vCPU-minutes."]}}